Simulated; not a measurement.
{"formula": "Ba2DyCu3O7", "space_group": "Pmmm", "property": "barrier to an atom's migration", "of": {"atom": "O", "mechanism": "vacancy", "path": "the easiest"}, "method": {"name": "r²SCAN in a supercell, on paths from nudged elastic bands in the learned potential PET-OMat", "program": "Our DFT code, with UPET 0.3.1 and ASE 3.30 for the paths", "known_error": ""}, "notes": ["The barrier is the least energy, above the lowest form of one isolated vacancy, at which the hops that were found join into an endless path. The energy to make the vacancy, its binding to other defects, and zero-point motion are left out.", "The supercell has 52 atoms and repeats every 7.6 Å, with the crystal's lattice held. The vacancy is neutral, since the crystal comes out as a metal. If the real one has a gap, its vacancy may be charged, and have another barrier.", "The potential's own figures come from structures that the learned potential PET-OMat relaxed and DFT didn't. The potential was trained on PBE.", "Within one search, any second potential only recalculates the energies, with no atom moved, and its figures aren't given here.", "An element's sites are numbered in the order in which the structure lists them.", "The search follows a limited number of forms and hops, and can miss a lower path.", "Fixed settings of the search for hops, unless a run says otherwise: BFGS relaxes the defect's forms to 0.015 eV/Å or for 150 steps, whichever comes first. Each hop is first relaxed halfway along, in up to 5 of the roomiest ways past the atoms in between. Only hops that may bear on a barrier, and a few more, get a band, by one of those ways. Another way gets one only if its middle lies below that band's top, so a lower way can be missed. A band starts with 5 to 9 images between its ends, and has springs of 1 eV/Å² and the improved tangent. FIRE moves it to 0.3 eV/Å or for 25 steps, and then, with its top image climbing and looser limits for the others, to 0.04 eV/Å or for 80 steps. A band that passes a resting place is split there. A top image that hasn't settled is then moved on its own, by BFGS. A hop is given up if its ends relax to other places, if over 0.12 eV/Å is left on its top image, or if an atom jumps over 2.2 Å between images. In a larger cell BFGS relaxes each form and saddle to 0.01 eV/Å or for 110 steps, with a saddle kept from moving along its unstable mode, or along its band if none is found. It counts as lost there if its fastest atom's distance to one of its 4 nearest neighbours changes by over 0.3 Å. Any band still running 120 minutes into the search is stopped, and so is any relaxation at 180 minutes.", "Fixed settings of the denser bands in PET-OMat: up to 12 hops that still have no saddle, and may decide the easiest path or the barrier that was asked for, get such bands from two starts, and keep the lower. Those have 7 to 35 images between their ends, whatever number the run has set, and springs of 5 eV/Å². FIRE moves them whole for up to 250 steps, and only then do their top images climb, by BFGS. They are given up 220 minutes into the search, and in this potential the search's other two limits on time are 180 minutes longer than usual.", "Fixed settings of DFT's correction of a hop: it takes up to 10 quasi-Newton steps, which start from the potential's force constants and move no atom over 0.2 Å. They end once the next is predicted to change the energy by under 0.02 eV, or 0.06 after the last that is allowed, and that change is added. A saddle whose first forces reach 0.15 eV/Å (rms) is also tested by a step off it, if any step is left.", "The remaining notes are on the crystal's structure and ground state.", "Dy is calculated as trivalent, with its 4f electrons held in the core, so their moment and levels are left out. Its PAW file is pslibrary's, regenerated with an added f projector that was set by agreement with VASP.", "Without a U, r²SCAN can turn an insulating oxide or halide with moments into a metal.", "r²SCAN can give a metal moments that are too large, or that the real one lacks, and can choose the wrong order."], "caution": "Some of these results are doubtful; see the notes after them.", "values": {"barrier_eV": 0.63, "path_crosses_the_crystal": "along b", "hops_calculated_in_DFT": [{"between": "O1 and O4", "length_Å": 2.68, "direction": "in the bc plane", "saddle_above_the_lowest_form_eV": 0.63}], "energy_above_the_lowest_form_eV": {"O1": 0.0, "O4": 0.24}, "neighbours_of_the_moving_atom": {"at_the_limiting_saddle": "1 Cu at 1.73 Å and 2 Ba at 2.54 Å", "nearest_other_atom_there": "O at 2.94 Å", "nearest_Cu_there_had_they_not_moved": "1.44 Å", "nearest_Cu_when_it_is_on_its_lattice_site": "1 at 1.85 Å"}, "by_the_learned_potential_alone": {"barrier_without_size_correction_eV": null, "energies_along_the_limiting_hop_without_size_correction_eV": [0.0, 0.12, 0.47, 0.72, 0.63, 0.39, 0.28], "limiting_hop_bows_by_Å": 0.0}}, "structure": {"cell": {"a": 3.818, "b": 3.866, "c": 11.631}, "sites": [["Ba", "2q", 0, 0, 0.3178], ["Dy", "1a", 0, 0, 0], ["Cu", "1h", 0.5, 0.5, 0.5], ["Cu", "2t", 0.5, 0.5, 0.1449], ["O", "1d", 0.5, 0, 0.5], ["O", "2r", 0, 0.5, 0.1218], ["O", "2s", 0.5, 0, 0.1221], ["O", "2t", 0.5, 0.5, 0.341]], "relaxed_in": "r²SCAN", "starting_structure": "a calculated one from the Materials Project"}, "ground_state": {"method": "r²SCAN", "program": "our DFT code", "energy_above_hull_meV_per_atom": 9, "magnetic_order_without_4f_moments": "antiferromagnetic"}, "notes_on_the_results": {"notes": ["As the potential relaxes it in this supercell, without DFT, the vacancy is lowest at O1. It is 0.28 eV higher at O4, 0.83 eV higher at O3 and 0.86 eV higher at O2.", "For the lowest vacancy and the other form, DFT's energy is that of a structure which the potential relaxed and DFT didn't, since DFT's forces on it were already small.", "The barrier isn't corrected for the strain between the defect and its periodic copies, which is often worth 0.1 eV. The potential's correction, from a cell of 312 atoms (16.4 Å), wasn't applied, since its energies shift there against each other by up to 0.21 eV, which is more than strain would explain, so the cell's size may matter more than usual. With the larger cell's energies, the potential's own barrier would go from 0.72 to 0.56 eV. No elastic band was run there, and its forms and saddles were only relaxed again, so one of them may have turned into another.", "The supercell's net moment is 0.3 μB with the vacancy at rest, and 1.1 at the saddle. Each was started from one pattern of spins, and other states of the spins or orbitals, which weren't searched, could shift the barrier.", "On the potential's vacancy and saddle, r²SCAN found forces of 0.10 eV/Å (rms). Relaxing the saddle in r²SCAN moved atoms by up to 0.06 Å. That took 1 step for the saddle.", "Of 17 candidate hops, the potential has a finished band for 10. The search dropped 1 of the 17 beforehand, for lying over about 5 eV halfway or for sliding to another resting place. With no correction for the cell's size, it has the limiting hop's top at 0.72 eV. The lowest hops that this calculation left to the potential are one from O1 to O1, of 3.82 Å along a, with its top at 1.26 eV; one from O1 to O1, of 3.87 Å along b, at 1.27 eV; one from O4 to O4, of 3.82 Å along a, at 1.34 eV. Those with no finished band include one from O3 to O3, of 3.87 Å along b, whose roughly relaxed middle lies at 2.24 eV.", "Joining hops into one network in all three directions takes 2.07 eV, by a calculation that rests partly on structures which only the potential relaxed.", "The potential's own barrier has no value, since the vacancy's forms shift against each other by 0.21 eV between supercells of 52 and 312 atoms. Taken as they stand, its energies give 0.72 eV in this supercell. PET-OMat takes no spins as input, and learned mostly from parallel ones."]}, "run_times": {"this_property": ["The learned potential PET-OMat, relaxations and nudged elastic bands for a vacancy's hops, then single points of the smaller cell in MACE-MPA-0 (51 atoms, at least 10 paths, minima and saddles relaxed again with 311 atoms): 11 min on 16 vCPUs (Intel Xeon).", "The learned potential PET-OMat, finite-difference Hessian to precondition DFT's steps, 3 runs (51 atoms): 33 to 46 s each on 4 vCPUs (AMD EPYC), summing to 1.9 min.", "Our DFT code, r²SCAN single point, 4 runs (51 atoms, 72 k-points, spin-polarised): 2.1 to 4.9 min each on 16 vCPUs, summing to 15 min.", "Together these used 7.0 vCPU-hours."]}}